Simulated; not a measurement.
{"formula": "La5Ag2Sb", "space_group": "I4/mcm", "property": "relaxed structure and formation energy", "method": {"name": "r²SCAN", "program": "dft", "known_error": "On alloys and other crystals with few anions or none in our tests, it missed measured formation enthalpies by 0.05 eV per atom and volumes by 1.5% on average. Its competing phases and elements may have used any of our builds. Put on one zero, their energies agreed within 0.13 meV per atom in nine of ten, but about one magnetic run in fifty ended in another state."}, "notes": ["A learned potential took the relaxation's first steps, and DFT finished it. No distortion of lower symmetry was looked for, except any that an order of spins or orbitals brings, so the crystal may be unstable against one.", "The values with spin–orbit coupling rest on a further run, with no atom moved and the spins started along c. All the others leave it out.", "The hull is built from a list of measured and predicted phases of these elements, in the same method. Most of those were relaxed by a learned potential and then loosely by DFT, which in a few left the potential's cell as it was.", "In our tests the cohesive energies of 22 transition metals missed by 0.4 eV per atom on average, and a compound carries its elements' errors in proportion.", "The states at the Fermi level are averaged over about 0.1 eV.", "A label such as La1 counts that element's sites, in the structure's order.", "The formation energy is relative to double hcp La, fcc Ag and rhombohedral Sb.", "Our list of phases has no other structure of this formula, so none was compared."], "caution": "Some of these results are doubtful; see the notes after them.", "structure": {"cell": {"a": 8.601, "c": 13.449}, "sites": [["La", "4c", 0, 0, 0], ["La", "16l", 0.1584, 0.6584, 0.149], ["Ag", "8h", 0.37, 0.87, 0], ["Sb", "4a", 0, 0, 0.25]], "relaxed_in": "r²SCAN", "before_relaxation": {"source": "a calculated one from the Alexandria database", "space_group": "I4/mcm", "cell": {"a": 8.583, "c": 13.481}, "sites": [["La", "4c", 0, 0, 0], ["La", "16l", 0.1584, 0.6584, 0.1496], ["Ag", "8h", 0.3694, 0.8694, 0], ["Sb", "4a", 0, 0, 0.25]]}}, "values": {"formation_energy_eV_per_atom": -0.5, "energy_above_hull_meV_per_atom": 41, "cohesive_energy_eV_per_atom": 3.99, "band_gap_eV": 0.0, "states_at_fermi_level_per_eV_per_atom": 1.0, "unenhanced_sommerfeld_coefficient_mJ_per_K2_per_mol_of_atoms": 2.35, "density_g_per_cm3": 6.89, "volume_Å3_per_atom": 31.09, "magnetic_order": "ferromagnetic", "kind_of_order_is_decided_in_this_method": true, "net_moment_μB_per_formula_unit": 1.45, "formation_energy_with_spin_orbit_eV_per_atom": -0.502, "band_gap_with_spin_orbit_eV": 0.0, "states_at_fermi_level_with_spin_orbit_per_eV_per_atom": 1.01, "dimensions_of_bonding": 3, "is_polar": false, "nearest_neighbours_Å": {"Ag–Ag": 3.16, "La–Ag": 3.2, "La–Sb": 3.36}, "neighbours": {"La1": "2 Sb at 3.36 Å, 4 Ag at 3.37 Å and 8 La at 3.81 Å", "La2": "3 Ag (2 at 3.20 and 1 at 3.26 Å), 2 Sb at 3.51 Å and 7 La at 3.51 to 4.01 Å", "Ag": "1 Ag at 3.16 Å and 8 La (4 at 3.20, 2 at 3.26 and 2 at 3.37 Å)", "Sb": "10 La (2 at 3.36 and 8 at 3.51 Å)"}, "lowest_mixture_of_other_formulas": [{"formula": "La2Ag", "space_group": "Pnma", "share_of_atoms": 0.375, "formation_energy_eV_per_atom": -0.181, "structure_is_by_analogy": true}, {"formula": "La2Sb", "space_group": "I4/mmm", "share_of_atoms": 0.375, "formation_energy_eV_per_atom": -1.083, "structure_is_from": "the Materials Project"}, {"formula": "LaAg", "space_group": "Pnma", "share_of_atoms": 0.25, "formation_energy_eV_per_atom": -0.268, "structure_is_by_analogy": true}], "energy_above_that_mixture_meV_per_atom": 41}, "notes_on_the_results": {"notes": ["DFT often gives a metal weak moments that the real one lacks, so this one's may not be real."]}, "run_times": {"relaxation_and_ground_state": ["The learned potential PET-MAD, first guess at the structure, which DFT may not use (16 atoms): 9 s on 4 vCPUs (AMD EPYC).", "r²SCAN single point, 4 runs (16 atoms): from 18 s (75 k-points, light settings) to 63 s (3×3×3 k-mesh, spin-polarised) on 4 vCPUs (Intel Xeon), summing to 3.2 min.", "r²SCAN single point, 8 runs: from 16 s (16 atoms, 200 k-points) to 8.9 min (32 atoms, 32 k-points, spin-polarised, light settings) on 16 vCPUs, summing to 24 min.", "r²SCAN relaxation, 2 runs (16 atoms, 75 k-points, 5 steps): 26 s and 32 s (spin-polarised) on 16 vCPUs.", "r²SCAN single point with band energies (16 atoms, 200 k-points, bands at 61 k-points, spin-polarised): 1.8 min on 16 vCPUs (Intel Xeon).", "r²SCAN single point with density of states (16 atoms, 75 k-points, 600-point k-mesh for the density of states, spin-polarised): 63 s on 16 vCPUs (Intel Xeon).", "r²SCAN+SOC single point with density of states (16 atoms, 75 k-points, 600-point k-mesh for the density of states): 2.3 min on 16 vCPUs (AMD EPYC).", "Together these used 8.4 vCPU-hours."]}}